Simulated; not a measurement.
{"material": "TiB₂ on Si(110)", "family": "metallic compounds on silicon and germanium", "design": {"semiconductor": "Si", "face": "(110)", "contact": "TiB2"}, "name": "TiB₂ on Si(110)", "semiconductor": "Si", "semiconductor_face": "(110)", "contact": "TiB2", "contact_structure": "AlB₂ type", "contact_space_group": "P6/mmm", "spin": "none, so any magnetic order is left out", "terminating_element": null, "segregated_element": null, "method": "Periodic cells of alternating semiconductor and contact, each with two interfaces and its own orientation of the contact, which takes the strain. The learned potential PET-MAD chose each cell's endings and arrangement. Our DFT code then relaxed all but the semiconductor's middle in r²SCAN (PAW, 480 eV). A barrier joins r²SCAN's Fermi level to the bulk's HSE06 band edges through the electrostatic potential in that middle, with spin–orbit coupling in the valence edge. It and the interface energy are means of the cell's two interfaces. The interface energy is against the bulk semiconductor and the strained contact, whose strain energy is the learned potential's, at the chemical potentials given, which are in the middle of any range that is left free, and against the pure element for any added atoms. That with no reservoir has each cell at the potentials that favour it least, of those that the two crystals allow. A relaxation has settled once its forces are under 0.12 eV/Å and the next step promises under 0.03 eV, or once they are under 0.35 eV/Å and two steps have gained under 0.03 eV.", "check_against_measurements": {"summary": "This method failed its comparison with measurements on such contacts. Against published barriers of 12 compound contacts on Si and Ge, half of them sputtered nitrides and most with one reading, it was 0.30 eV off (root mean square). The difference between two contacts was 0.36 eV off, which is worse than the 0.26 eV of predicting none, and had the right sign in only 7 of 18 pairs that differ by 0.2 eV or more. Three of the nitrides, including the worst miss, had an amorphous layer at the interface, which the calculation lacks, but it fails without them too. SiGe and interface energies are unchecked. So these values are this method's, and aren't known to be a real contact's.", "properties": {}}, "notes": ["every interface is clean and at 0 K; the search lets the outer 3 to 4 Å of each crystal mix, which for a reactive metal can take up most or all of the contact, as that may be only 11 Å thick", "the search is short and can miss the lowest arrangement, and the barriers have no image lowering or band bending", "the k-mesh is shifted to leave out the zone's centre, so states at a band's very edge aren't sampled; a negative barrier means that the Fermi level lies in the band, and its size is rough", "VASP supplied the band edges' small steps from the k-mesh to the true extrema, and the spin–orbit shift"], "electron_barrier_eV": 0.48, "hole_barrier_eV": 0.64, "hse06_band_gap_eV": 1.12, "interface_energy_J_per_m2": 1.91, "interface_energy_with_no_reservoir_J_per_m2": 3.44, "values_are": "means over the cells", "cells_without_a_result": 0, "barrier_standard_error_eV": 0.1, "barrier_standard_error_is": "from the 0.14 eV by which such a contact's cells usually scatter", "chemical_potentials_against_the_elements_eV": {"Si": 0.0, "Ti": -1.68, "B": -0.84}, "cells": [{"contact_face": "(0001)", "contact_strains_percent": [3.8, 1.7], "area_angstrom2": 83.7, "formula": "B80Si104Ti50", "electron_barrier_eV": 0.43, "hole_barrier_eV": 0.69, "interface_energy_J_per_m2": 1.74, "k_mesh": [6, 2, 1], "largest_force_eV_per_angstrom": 0.045, "relaxation_settled": true, "thickest_mixed_layer_angstrom": 0.0, "contact_atoms": 130, "contact_atoms_over_3.6_angstrom_from_the_semiconductors": 96, "structure_from_the_learned_potential": {"lattice_angstrom": [[0.0, 5.44, 0.0], [-15.386, 0.0, 0.0], [1.526, -0.021, 40.066]], "species": ["Ti", "Ti", "Ti", "Ti", "Ti", "Ti", "Ti", "Ti", "Ti", "Ti", "B", "B", "B", "B", "B", "B", "B", "B", "B", "B", "B", "B", "B", "B", "B", "B", "B", "B", "B", "B", "Ti", "Ti", "Ti", "Ti", "Ti", "Ti", "Ti", "Ti", "Ti", "Ti", "Si", "Si", "Si", "Si", "Si", "Si", "Si", "Si", "Si", "Si", "Si", "Si", "Si", "Si", "Si", "Si", "Si", "Si", "Si", "Si", "Si", "Si", "Si", "Si", "Si", "Si", "Si", "Si", "Si", "Si", "Si", "Si", "Si", "Si", "Si", "Si", "Si", "Si", "Si", "Si", "Si", "Si", "Si", "Si", "Si", "Si", "Si", "Si", "Si", "Si", "Si", "Si", "Si", "Si", "Si", "Si", "Si", "Si", "Si", "Si", "Si", "Si", "Si", "Si", "Si", "Si", "Si", "Si", "Si", "Si", "Si", "Si", "Si", "Si", "Si", "Si", "Si", "Si", "Si", "Si", "Si", "Si", "Si", "Si", "Si", "Si", "Si", "Si", "Si", "Si", "Si", "Si", "Si", "Si", "Si", "Si", "Si", "Si", "Si", "Si", "Si", "Si", "Si", "Si", "Ti", "Ti", "Ti", "Ti", "Ti", "Ti", "Ti", "Ti", "Ti", "Ti", "B", "B", "B", "B", "B", "B", "B", "B", "B", "B", "B", "B", "B", "B", "B", "B", "B", "B", "B", "B", "Ti", "Ti", "Ti", "Ti", "Ti", "Ti", "Ti", "Ti", "Ti", "Ti", "B", "B", "B", "B", "B", "B", "B", "B", "B", "B", "B", "B", "B", "B", "B", "B", "B", "B", "B", "B", "Ti", "Ti", "Ti", "Ti", "Ti", "Ti", "Ti", "Ti", "Ti", "Ti", "B", "B", "B", "B", "B", "B", "B", "B", "B", "B", "B", "B", "B", "B", "B", "B", "B", "B", "B", "B"], "cartesian_positions_angstrom": [[-3.062, 3.389, -16.821], [-12.301, 3.388, -16.823], [-6.148, 3.401, -16.82], [-9.216, 3.401, -16.82], [-10.756, 0.676, -16.82], [-4.608, 0.677, -16.82], [-7.682, 0.684, -16.815], [-15.375, 3.38, -16.809], [-1.522, 0.66, -16.81], [-13.842, 0.659, -16.811], [-4.601, 4.321, -15.243], [-10.762, 4.32, -15.243], [-1.524, 2.457, -15.234], [-13.839, 2.457, -15.234], [-3.06, 5.206, -15.228], [-12.303, 5.205, -15.229], [-4.615, 2.484, -15.222], [-10.749, 2.483, -15.222], [-7.682, 4.309, -15.221], [-6.152, 1.6, -15.22], [-9.211, 1.6, -15.22], [-12.297, 1.558, -15.213], [-3.066, 1.559, -15.212], [-6.145, 5.228, -15.204], [-9.219, 5.228, -15.205], [-15.374, 5.187, -15.191], [-13.844, 4.291, -15.191], [-1.52, 4.291, -15.191], [-15.374, 1.544, -15.184], [-7.682, 2.504, -15.181], [-12.284, 3.36, -13.792], [-3.078, 3.362, -13.791], [-6.076, 3.462, -13.687], [-9.284, 3.46, -13.687], [-15.374, 3.3, -13.677], [-4.624, 0.692, -13.668], [-10.736, 0.691, -13.668], [-7.68, 0.642, -13.642], [-1.55, 0.68, -13.607], [-13.808, 0.68, -13.608], [-11.732, 4.573, -11.762], [-3.632, 4.567, -11.758], [-6.426, 1.955, -11.699], [-8.937, 1.953, -11.696], [-13.576, 2.822, -11.665], [-1.788, 2.82, -11.665], [-7.681, 4.089, -11.667], [-15.373, 4.555, -11.56], [-13.452, 1.527, -9.663], [-1.919, 1.526, -9.663], [-11.566, 0.072, -9.645], [-3.806, 0.071, -9.644], [-9.534, 1.223, -9.576], [-5.835, 1.224, -9.578], [-7.684, 5.202, -9.55], [-15.379, 0.185, -9.532], [-9.626, 2.677, -7.71], [-5.749, 2.676, -7.71], [-11.531, 4.1, -7.732], [-3.842, 4.099, -7.731], [-15.379, 4.157, -7.678], [-13.465, 2.789, -7.687], [-1.909, 2.789, -7.687], [-7.686, 3.967, -7.615], [-13.453, 1.38, -5.784], [-9.625, 1.346, -5.769], [-5.754, 1.346, -5.768], [-1.926, 1.381, -5.784], [-11.541, -0.006, -5.78], [-7.69, -0.008, -5.77], [-3.839, -0.006, -5.78], [0.002, 0.036, -5.746], [-11.539, 4.08, -3.846], [-7.693, 4.08, -3.846], [-3.846, 4.08, -3.846], [0.0, 4.08, -3.846], [-9.616, 2.72, -3.846], [-5.77, 2.72, -3.846], [-1.923, 2.72, -3.846], [-13.462, 2.72, -3.846], [-9.616, 1.36, -1.923], [-5.77, 1.36, -1.923], [-1.923, 1.36, -1.923], [-13.462, 1.36, -1.923], [-7.693, 0.0, -1.923], [-3.846, 0.0, -1.923], [0.0, 0.0, -1.923], [-11.539, 0.0, -1.923], [-7.693, 4.08, 0.0], [-3.846, 4.08, 0.0], [0.0, 4.08, 0.0], [-11.539, 4.08, 0.0], [-5.77, 2.72, 0.0], [-1.923, 2.72, 0.0], [-13.462, 2.72, 0.0], [-9.616, 2.72, 0.0], [-5.77, 1.36, 1.923], [-1.923, 1.36, 1.923], [-13.462, 1.36, 1.923], [-9.616, 1.36, 1.923], [-3.846, 0.0, 1.923], [0.0, 0.0, 1.923], [-11.539, 0.0, 1.923], [-7.693, 0.0, 1.923], [-3.846, 4.08, 3.846], [0.0, 4.08, 3.846], [-11.539, 4.08, 3.846], [-7.693, 4.08, 3.846], [-1.923, 2.72, 3.846], [-13.462, 2.72, 3.846], [-9.616, 2.72, 3.846], [-5.77, 2.72, 3.846], [-1.939, 1.34, 5.766], [-13.452, 1.341, 5.766], [-9.624, 1.375, 5.782], [-5.767, 1.375, 5.782], [-0.004, -0.013, 5.772], [-11.538, -0.011, 5.781], [-7.696, 0.031, 5.748], [-3.855, -0.011, 5.782], [-15.392, 3.954, 7.611], [-9.614, 2.777, 7.686], [-5.785, 2.777, 7.687], [-7.699, 4.146, 7.676], [-11.546, 4.088, 7.729], [-3.851, 4.088, 7.73], [-13.454, 2.666, 7.709], [-1.946, 2.665, 7.709], [-7.703, 0.17, 9.532], [-15.394, 5.185, 9.548], [-13.544, 1.205, 9.572], [-1.858, 1.206, 9.573], [-11.513, 0.055, 9.643], [-3.889, 0.056, 9.644], [-5.775, 1.509, 9.66], [-9.628, 1.51, 9.659], [-7.694, 4.534, 11.558], [-15.392, 4.064, 11.662], [-5.901, 2.802, 11.66], [-9.496, 2.802, 11.662], [-1.257, 1.926, 11.695], [-14.132, 1.929, 11.696], [-11.337, 4.548, 11.756], [-4.051, 4.543, 11.757], [-6.132, 0.655, 13.605], [-9.263, 0.654, 13.605], [-15.39, 0.619, 13.641], [-3.06, 0.671, 13.665], [-12.335, 0.669, 13.666], [-7.699, 3.278, 13.676], [-1.609, 3.44, 13.684], [-13.788, 3.44, 13.686], [-4.609, 3.337, 13.79], [-10.789, 3.338, 13.79], [-15.391, 2.483, 15.179], [-7.698, 1.522, 15.181], [-9.23, 4.269, 15.188], [-6.167, 4.269, 15.188], [-7.698, 5.165, 15.188], [-1.543, 5.206, 15.202], [-13.854, 5.206, 15.203], [-10.776, 1.536, 15.21], [-4.62, 1.536, 15.21], [-1.534, 1.578, 15.216], [-13.862, 1.578, 15.217], [-15.391, 4.287, 15.218], [-3.072, 2.462, 15.22], [-12.325, 2.461, 15.221], [-4.626, 5.184, 15.225], [-10.77, 5.184, 15.226], [-9.234, 2.434, 15.232], [-6.163, 2.434, 15.232], [-3.085, 4.3, 15.239], [-12.311, 4.299, 15.24], [-6.164, 0.638, 16.81], [-9.23, 0.637, 16.811], [-7.697, 3.358, 16.809], [-15.39, 0.663, 16.815], [-3.078, 0.655, 16.82], [-12.316, 0.654, 16.82], [-1.538, 3.38, 16.82], [-13.856, 3.379, 16.82], [-4.624, 3.367, 16.821], [-10.771, 3.366, 16.822], [-1.541, 1.562, 18.425], [-15.39, 4.282, 18.426], [-4.62, 1.556, 18.422], [-3.081, 4.279, 18.426], [-7.697, 1.553, 18.419], [-6.159, 4.274, 18.42], [-10.773, 1.555, 18.422], [-9.234, 4.273, 18.42], [-13.852, 1.561, 18.426], [-12.312, 4.278, 18.427], [-1.542, 5.186, 18.424], [-15.389, 2.466, 18.424], [-4.62, 5.181, 18.424], [-3.08, 2.465, 18.425], [-7.697, 5.176, 18.42], [-6.159, 2.458, 18.424], [-10.773, 5.18, 18.424], [-9.234, 2.457, 18.424], [-13.851, 5.185, 18.425], [-12.313, 2.463, 18.426], [-3.08, 0.652, 20.033], [-1.54, 3.372, 20.033], [-6.158, 0.65, 20.03], [-4.619, 3.372, 20.032], [-9.234, 0.648, 20.031], [-7.696, 3.369, 20.03], [-12.312, 0.649, 20.034], [-10.773, 3.368, 20.033], [-15.388, 0.651, 20.035], [-13.85, 3.369, 20.035], [-1.54, 1.557, 21.642], [-15.387, 4.274, 21.644], [-4.619, 1.562, 21.639], [-3.08, 4.28, 21.638], [-7.695, 1.561, 21.638], [-6.157, 4.282, 21.638], [-10.773, 1.555, 21.641], [-9.234, 4.278, 21.637], [-13.85, 1.553, 21.645], [-12.312, 4.273, 21.644], [-1.54, 5.182, 21.641], [-15.387, 2.458, 21.642], [-4.619, 5.186, 21.641], [-3.08, 2.465, 21.641], [-7.695, 5.185, 21.64], [-6.157, 2.466, 21.641], [-10.773, 5.18, 21.641], [-9.233, 2.463, 21.64], [-13.85, 5.176, 21.644], [-12.312, 2.458, 21.641]]}, "structure_relaxed_in_r2scan": {"lattice_angstrom": [[0.0, 5.44, 0.0], [-15.386, 0.0, 0.0], [1.524, -0.019, 40.023]], "species": ["Ti", "Ti", "Ti", "Ti", "Ti", "Ti", "Ti", "Ti", "Ti", "Ti", "B", "B", "B", "B", "B", "B", "B", "B", "B", "B", "B", "B", "B", "B", "B", "B", "B", "B", "B", "B", "Ti", "Ti", "Ti", "Ti", "Ti", "Ti", "Ti", "Ti", "Ti", "Ti", "Si", "Si", "Si", "Si", "Si", "Si", "Si", "Si", "Si", "Si", "Si", "Si", "Si", "Si", "Si", "Si", "Si", "Si", "Si", "Si", "Si", "Si", "Si", "Si", "Si", "Si", "Si", "Si", "Si", "Si", "Si", "Si", "Si", "Si", "Si", "Si", "Si", "Si", "Si", "Si", "Si", "Si", "Si", "Si", "Si", "Si", "Si", "Si", "Si", "Si", "Si", "Si", "Si", "Si", "Si", "Si", "Si", "Si", "Si", "Si", "Si", "Si", "Si", "Si", "Si", "Si", "Si", "Si", "Si", "Si", "Si", "Si", "Si", "Si", "Si", "Si", "Si", "Si", "Si", "Si", "Si", "Si", "Si", "Si", "Si", "Si", "Si", "Si", "Si", "Si", "Si", "Si", "Si", "Si", "Si", "Si", "Si", "Si", "Si", "Si", "Si", "Si", "Si", "Si", "Ti", "Ti", "Ti", "Ti", "Ti", "Ti", "Ti", "Ti", "Ti", "Ti", "B", "B", "B", "B", "B", "B", "B", "B", "B", "B", "B", "B", "B", "B", "B", "B", "B", "B", "B", "B", "Ti", "Ti", "Ti", "Ti", "Ti", "Ti", "Ti", "Ti", "Ti", "Ti", "B", "B", "B", "B", "B", "B", "B", "B", "B", "B", "B", "B", "B", "B", "B", "B", "B", "B", "B", "B", "Ti", "Ti", "Ti", "Ti", "Ti", "Ti", "Ti", "Ti", "Ti", "Ti", "B", "B", "B", "B", "B", "B", "B", "B", "B", "B", "B", "B", "B", "B", "B", "B", "B", "B", "B", "B"], "cartesian_positions_angstrom": [[-3.063, 3.386, -16.824], [-12.302, 3.384, -16.824], [-6.15, 3.397, -16.819], [-9.216, 3.396, -16.819], [-10.759, 0.674, -16.817], [-4.608, 0.675, -16.817], [-7.682, 0.688, -16.808], [-15.376, 3.376, -16.809], [-1.522, 0.656, -16.804], [-13.843, 0.655, -16.804], [-4.605, 4.316, -15.241], [-10.761, 4.316, -15.241], [-1.523, 2.453, -15.223], [-13.842, 2.452, -15.223], [-3.061, 5.195, -15.221], [-12.305, 5.194, -15.222], [-4.615, 2.486, -15.221], [-10.751, 2.485, -15.221], [-7.683, 4.315, -15.209], [-6.152, 1.6, -15.213], [-9.213, 1.6, -15.214], [-12.3, 1.556, -15.213], [-3.066, 1.556, -15.213], [-6.145, 5.23, -15.201], [-9.22, 5.229, -15.202], [-15.376, 5.18, -15.179], [-13.846, 4.28, -15.19], [-1.52, 4.281, -15.19], [-15.375, 1.54, -15.18], [-7.683, 2.51, -15.193], [-12.28, 3.355, -13.787], [-3.086, 3.356, -13.787], [-6.091, 3.451, -13.699], [-9.274, 3.451, -13.7], [-15.376, 3.308, -13.677], [-4.608, 0.682, -13.692], [-10.758, 0.681, -13.693], [-7.683, 0.668, -13.658], [-1.562, 0.676, -13.628], [-13.804, 0.675, -13.627], [-11.679, 4.54, -11.759], [-3.695, 4.536, -11.759], [-6.448, 1.976, -11.68], [-8.922, 1.975, -11.68], [-13.558, 2.817, -11.663], [-1.81, 2.815, -11.664], [-7.685, 4.117, -11.665], [-15.377, 4.519, -11.546], [-13.453, 1.516, -9.66], [-1.921, 1.515, -9.661], [-11.57, 0.06, -9.637], [-3.804, 0.058, -9.638], [-9.543, 1.231, -9.568], [-5.831, 1.23, -9.567], [-7.687, 5.219, -9.546], [-15.38, 0.175, -9.529], [-9.629, 2.678, -7.705], [-5.748, 2.678, -7.704], [-11.534, 4.098, -7.722], [-3.843, 4.097, -7.723], [-15.382, 4.15, -7.676], [-13.464, 2.782, -7.686], [-1.912, 2.781, -7.686], [-7.688, 3.968, -7.616], [-13.455, 1.379, -5.782], [-9.627, 1.346, -5.767], [-5.753, 1.346, -5.767], [-1.926, 1.378, -5.782], [-11.54, -0.004, -5.778], [-7.69, -0.006, -5.772], [-3.84, -0.005, -5.778], [0.002, 0.034, -5.748], [-11.539, 4.08, -3.846], [-7.693, 4.08, -3.846], [-3.846, 4.08, -3.846], [0.0, 4.08, -3.846], [-9.616, 2.72, -3.846], [-5.77, 2.72, -3.846], [-1.923, 2.72, -3.846], [-13.462, 2.72, -3.846], [-9.616, 1.36, -1.923], [-5.77, 1.36, -1.923], [-1.923, 1.36, -1.923], [-13.462, 1.36, -1.923], [-7.693, 0.0, -1.923], [-3.846, 0.0, -1.923], [0.0, 0.0, -1.923], [-11.539, 0.0, -1.923], [-7.693, 4.08, 0.0], [-3.846, 4.08, 0.0], [0.0, 4.08, 0.0], [-11.539, 4.08, 0.0], [-5.77, 2.72, 0.0], [-1.923, 2.72, 0.0], [-13.462, 2.72, 0.0], [-9.616, 2.72, 0.0], [-5.77, 1.36, 1.923], [-1.923, 1.36, 1.923], [-13.462, 1.36, 1.923], [-9.616, 1.36, 1.923], [-3.846, 0.0, 1.923], [0.0, 0.0, 1.923], [-11.539, 0.0, 1.923], [-7.693, 0.0, 1.923], [-3.846, 4.08, 3.846], [0.0, 4.08, 3.846], [-11.539, 4.08, 3.846], [-7.693, 4.08, 3.846], [-1.923, 2.72, 3.846], [-13.462, 2.72, 3.846], [-9.616, 2.72, 3.846], [-5.77, 2.72, 3.846], [-1.939, 1.343, 5.767], [-13.45, 1.343, 5.767], [-9.623, 1.375, 5.782], [-5.766, 1.375, 5.782], [-0.001, -0.011, 5.774], [-11.538, -0.009, 5.78], [-7.694, 0.03, 5.75], [-3.852, -0.009, 5.78], [-15.388, 3.96, 7.618], [-9.612, 2.773, 7.689], [-5.778, 2.774, 7.689], [-7.695, 4.143, 7.679], [-11.542, 4.09, 7.725], [-3.847, 4.09, 7.725], [-13.447, 2.67, 7.708], [-1.943, 2.67, 7.708], [-7.696, 0.164, 9.535], [-15.388, 5.207, 9.552], [-13.533, 1.22, 9.572], [-1.859, 1.22, 9.571], [-11.506, 0.048, 9.643], [-3.886, 0.048, 9.644], [-5.769, 1.506, 9.664], [-9.623, 1.506, 9.664], [-7.696, 4.506, 11.553], [-15.389, 4.1, 11.671], [-5.878, 2.803, 11.669], [-9.515, 2.804, 11.668], [-1.241, 1.959, 11.687], [-14.152, 1.958, 11.688], [-11.397, 4.525, 11.766], [-3.997, 4.524, 11.765], [-6.125, 0.658, 13.635], [-9.269, 0.657, 13.635], [-15.39, 0.65, 13.666], [-3.079, 0.664, 13.701], [-12.315, 0.664, 13.701], [-7.697, 3.29, 13.685], [-1.595, 3.433, 13.708], [-13.799, 3.433, 13.708], [-4.601, 3.337, 13.794], [-10.793, 3.337, 13.794], [-15.39, 2.492, 15.203], [-7.697, 1.522, 15.188], [-9.227, 4.262, 15.199], [-6.167, 4.262, 15.198], [-7.697, 5.162, 15.188], [-1.541, 5.211, 15.21], [-13.852, 5.211, 15.21], [-10.773, 1.537, 15.222], [-4.621, 1.538, 15.222], [-1.534, 1.581, 15.223], [-13.859, 1.581, 15.223], [-15.39, 4.297, 15.218], [-3.072, 2.467, 15.23], [-12.322, 2.467, 15.23], [-4.626, 5.176, 15.23], [-10.768, 5.176, 15.23], [-9.23, 2.434, 15.231], [-6.163, 2.435, 15.231], [-3.082, 4.298, 15.249], [-12.312, 4.297, 15.25], [-6.165, 0.637, 16.814], [-9.23, 0.637, 16.814], [-7.697, 3.357, 16.819], [-15.39, 0.669, 16.818], [-3.079, 0.656, 16.827], [-12.314, 0.656, 16.827], [-1.537, 3.378, 16.829], [-13.857, 3.378, 16.83], [-4.624, 3.367, 16.834], [-10.77, 3.366, 16.834], [-1.542, 1.562, 18.423], [-15.389, 4.281, 18.423], [-4.622, 1.556, 18.422], [-3.081, 4.278, 18.426], [-7.697, 1.553, 18.417], [-6.16, 4.273, 18.419], [-10.772, 1.554, 18.423], [-9.234, 4.272, 18.42], [-13.852, 1.561, 18.424], [-12.312, 4.276, 18.426], [-1.542, 5.188, 18.422], [-15.39, 2.468, 18.424], [-4.62, 5.182, 18.422], [-3.08, 2.467, 18.425], [-7.697, 5.177, 18.416], [-6.16, 2.46, 18.421], [-10.774, 5.181, 18.422], [-9.234, 2.459, 18.422], [-13.852, 5.186, 18.422], [-12.313, 2.465, 18.425], [-3.081, 0.652, 20.018], [-1.541, 3.372, 20.02], [-6.16, 0.651, 20.016], [-4.621, 3.372, 20.016], [-9.234, 0.648, 20.016], [-7.696, 3.369, 20.016], [-12.313, 0.648, 20.019], [-10.774, 3.367, 20.018], [-15.388, 0.651, 20.02], [-13.852, 3.369, 20.019], [-1.54, 1.556, 21.614], [-15.388, 4.273, 21.617], [-4.621, 1.562, 21.612], [-3.081, 4.278, 21.61], [-7.696, 1.561, 21.612], [-6.158, 4.281, 21.612], [-10.776, 1.554, 21.613], [-9.236, 4.276, 21.61], [-13.851, 1.553, 21.618], [-12.313, 4.271, 21.615], [-1.542, 5.182, 21.614], [-15.388, 2.46, 21.614], [-4.621, 5.188, 21.614], [-3.082, 2.467, 21.611], [-7.696, 5.186, 21.614], [-6.158, 2.468, 21.612], [-10.774, 5.18, 21.613], [-9.235, 2.465, 21.611], [-13.851, 5.177, 21.619], [-12.314, 2.459, 21.613]]}}, {"contact_face": "(10-10)", "contact_strains_percent": [-2.1, -2.5], "area_angstrom2": 83.7, "formula": "B90Si106Ti54", "electron_barrier_eV": 0.53, "hole_barrier_eV": 0.58, "interface_energy_J_per_m2": 2.07, "k_mesh": [4, 4, 1], "largest_force_eV_per_angstrom": 0.046, "relaxation_settled": true, "thickest_mixed_layer_angstrom": 0.0, "contact_atoms": 144, "contact_atoms_over_3.6_angstrom_from_the_semiconductors": 90, "structure_from_the_learned_potential": {"lattice_angstrom": [[7.693, 5.44, 0.0], [-7.693, 5.44, 0.0], [-4.719, 1.187, 39.964]], "species": ["Ti", "Ti", "Ti", "Ti", "Ti", "Ti", "Ti", "Ti", "Ti", "B", "B", "B", "B", "B", "B", "B", "B", "B", "B", "B", "B", "B", "B", "B", "B", "B", "B", "Ti", "Ti", "Ti", "Ti", "Ti", "Ti", "Ti", "Ti", "Ti", "Si", "Si", "Si", "Si", "Si", "Si", "Si", "Si", "Si", "Si", "Si", "Si", "Si", "Si", "Si", "Si", "Si", "Si", "Si", "Si", "Si", "Si", "Si", "Si", "Si", "Si", "Si", "Si", "Si", "Si", "Si", "Si", "Si", "Si", "Si", "Si", "Si", "Si", "Si", "Si", "Si", "Si", "Si", "Si", "Si", "Si", "Si", "Si", "Si", "Si", "Si", "Si", "Si", "Si", "Si", "Si", "Si", "Si", "Si", "Si", "Si", "Si", "Si", "Si", "Si", "Si", "Si", "Si", "Si", "Si", "Si", "Si", "Si", "Si", "Si", "Si", "Si", "Si", "Si", "Si", "Si", "Si", "Si", "Si", "Si", "Si", "Si", "Si", "Si", "Si", "Si", "Si", "Si", "Si", "Si", "Si", "Si", "Si", "Si", "Si", "Si", "Si", "Si", "Si", "Si", "Si", "Ti", "Ti", "Ti", "Ti", "Ti", "Ti", "Ti", "Ti", "Ti", "B", "B", "B", "B", "B", "B", "B", "B", "B", "B", "B", "B", "B", "B", "B", "B", "B", "B", "Ti", "Ti", "Ti", "Ti", "Ti", "Ti", "Ti", "Ti", "Ti", "B", "B", "B", "B", "B", "B", "B", "B", "B", "B", "B", "B", "B", "B", "B", "B", "B", "B", "Ti", "Ti", "Ti", "Ti", "Ti", "Ti", "Ti", "Ti", "Ti", "B", "B", "B", "B", "B", "B", "B", "B", "B", "B", "B", "B", "B", "B", "B", "B", "B", "B", "Ti", "Ti", "Ti", "Ti", "Ti", "Ti", "Ti", "Ti", "Ti", "B", "B", "B", "B", "B", "B", "B", "B", "B", "B", "B", "B", "B", "B", "B", "B", "B", "B"], "cartesian_positions_angstrom": [[-0.744, 3.114, -16.03], [-5.011, 3.708, -16.031], [1.823, 4.92, -16.023], [0.116, 7.341, -16.024], [4.394, 6.732, -16.023], [-2.455, 5.529, -16.023], [-6.724, 6.131, -16.02], [-4.164, 7.942, -16.009], [-1.591, 9.759, -16.009], [-2.878, 3.411, -15.144], [-0.321, 5.233, -15.141], [2.259, 7.028, -15.141], [1.383, 2.804, -15.14], [0.555, 9.458, -15.141], [-4.6, 5.82, -15.137], [-1.155, 1.002, -15.136], [-2.026, 7.648, -15.122], [3.965, 4.613, -15.121], [0.528, 4.026, -14.298], [1.413, 8.237, -14.299], [-2.018, 2.215, -14.284], [-3.734, 4.608, -14.284], [-1.174, 6.442, -14.259], [2.228, 1.587, -14.263], [-0.288, 10.675, -14.263], [3.115, 5.821, -14.259], [-2.877, 8.85, -14.212], [0.968, 6.13, -13.435], [-1.607, 4.341, -13.423], [3.545, 7.919, -13.424], [-3.348, 6.703, -13.429], [5.286, 5.554, -13.425], [2.624, 3.702, -13.413], [-0.686, 8.558, -13.414], [0.089, 1.947, -13.407], [-5.843, 4.871, -13.407], [-2.878, 8.847, -12.038], [3.138, 5.759, -11.94], [-1.209, 6.507, -11.938], [-0.231, 10.659, -11.915], [2.172, 1.599, -11.915], [-3.723, 4.521, -11.828], [-2.031, 2.3, -11.829], [1.5, 8.084, -11.753], [0.43, 4.173, -11.75], [3.734, 5.722, -9.603], [-1.792, 6.53, -9.603], [-0.064, 0.131, -9.578], [-5.687, 6.69, -9.577], [-1.965, 1.521, -9.573], [-3.788, 5.297, -9.571], [0.169, 5.248, -9.554], [1.772, 7.004, -9.557], [-1.91, 8.147, -7.83], [3.848, 4.105, -7.83], [1.991, 2.682, -7.71], [-0.055, 9.571, -7.714], [-1.91, 2.762, -7.617], [-3.849, 4.048, -7.619], [1.857, 8.242, -7.609], [0.077, 4.009, -7.608], [1.928, 6.791, -5.762], [-1.922, 6.834, -5.819], [-1.932, 1.348, -5.751], [1.943, 1.35, -5.766], [-3.83, 5.456, -5.749], [-0.012, 0.014, -5.765], [0.002, 5.454, -5.758], [3.853, 5.411, -5.816], [-3.846, 4.08, -3.846], [0.0, 9.519, -3.846], [0.0, 4.08, -3.846], [3.846, 4.08, -3.846], [-1.923, 8.159, -3.846], [1.923, 2.72, -3.846], [1.923, 8.159, -3.846], [-1.923, 2.72, -3.846], [-1.923, 6.8, -1.923], [1.923, 1.36, -1.923], [1.923, 6.8, -1.923], [-1.923, 1.36, -1.923], [-7.693, 5.44, -1.923], [3.846, 5.44, -1.923], [-3.846, 5.44, -1.923], [0.0, 5.44, -1.923], [0.0, 9.519, 0.0], [3.846, 4.08, 0.0], [-3.846, 4.08, 0.0], [0.0, 4.08, 0.0], [1.923, 2.72, 0.0], [-1.923, 2.72, 0.0], [-1.923, 8.159, 0.0], [1.923, 8.159, 0.0], [1.923, 1.36, 1.923], [-1.923, 1.36, 1.923], [-1.923, 6.8, 1.923], [1.923, 6.8, 1.923], [3.846, 5.44, 1.923], [0.0, 5.44, 1.923], [-7.693, 5.44, 1.923], [-3.846, 5.44, 1.923], [3.846, 4.08, 3.846], [0.0, 4.08, 3.846], [0.0, 9.519, 3.846], [-3.846, 4.08, 3.846], [-1.923, 2.72, 3.846], [1.923, 8.159, 3.846], [1.923, 2.72, 3.846], [-1.923, 8.159, 3.846], [-1.911, 1.346, 5.764], [1.908, 6.782, 5.747], [1.916, 1.388, 5.815], [-1.926, 6.785, 5.757], [-0.001, 5.407, 5.817], [-3.852, 5.45, 5.758], [3.827, 5.448, 5.766], [0.008, 0.011, 5.75], [-3.782, 3.998, 7.602], [-2.002, 8.232, 7.604], [-0.015, 9.476, 7.615], [1.924, 8.193, 7.613], [3.777, 4.119, 7.711], [-1.868, 2.673, 7.709], [-0.01, 4.094, 7.826], [1.922, 2.695, 7.825], [-2.093, 6.984, 9.545], [-3.698, 5.231, 9.551], [0.039, 10.721, 9.568], [1.866, 6.947, 9.566], [5.833, 6.675, 9.572], [3.765, 5.555, 9.576], [-5.659, 6.516, 9.597], [-0.129, 5.709, 9.6], [-2.351, 8.056, 11.734], [-3.44, 4.15, 11.736], [0.107, 9.929, 11.812], [1.8, 7.732, 11.814], [-1.697, 1.573, 11.909], [3.611, 5.202, 11.911], [-5.082, 6.498, 11.928], [-0.732, 5.742, 11.935], [0.958, 3.376, 12.038], [3.916, 7.371, 13.404], [5.684, 4.848, 13.404], [1.426, 5.537, 13.414], [-1.24, 3.68, 13.406], [3.152, 3.1, 13.41], [-5.469, 4.326, 13.42], [-0.316, 7.9, 13.421], [0.479, 1.24, 13.425], [-2.899, 6.11, 13.429], [0.954, 3.39, 14.206], [-0.749, 5.8, 14.249], [3.544, 5.217, 14.258], [-1.636, 1.566, 14.259], [-5.038, 6.424, 14.255], [1.812, 7.636, 14.28], [0.096, 10.026, 14.283], [-3.336, 4.006, 14.297], [-2.449, 8.216, 14.298], [0.102, 4.593, 15.112], [1.804, 2.189, 15.116], [2.675, 6.422, 15.13], [-2.48, 2.785, 15.136], [6.922, 5.8, 15.134], [4.386, 3.998, 15.138], [-1.604, 7.007, 15.136], [-4.184, 5.215, 15.138], [0.953, 8.83, 15.142], [2.24, 4.3, 16.002], [-0.334, 2.482, 16.003], [4.799, 6.111, 16.015], [0.531, 6.711, 16.016], [-2.039, 4.9, 16.017], [-6.318, 5.51, 16.019], [-3.747, 7.321, 16.019], [3.086, 8.533, 16.025], [-1.18, 9.127, 16.027], [0.1, 4.597, 16.897], [-2.467, 2.786, 16.912], [2.665, 6.413, 16.91], [-1.608, 7.013, 16.914], [-4.179, 5.208, 16.914], [0.953, 8.83, 16.917], [4.373, 3.996, 16.913], [1.806, 2.186, 16.899], [6.933, 5.809, 16.911], [-0.754, 5.805, 17.784], [-3.322, 3.997, 17.787], [1.808, 7.621, 17.788], [-2.465, 8.225, 17.787], [-5.033, 6.417, 17.785], [0.097, 10.04, 17.788], [3.518, 5.205, 17.786], [0.952, 3.392, 17.779], [-1.613, 1.578, 17.786], [-2.894, 6.111, 18.658], [-5.459, 4.3, 18.659], [-0.329, 7.922, 18.66], [3.089, 3.09, 18.656], [0.524, 1.278, 18.656], [5.654, 4.902, 18.659], [1.381, 5.505, 18.656], [-1.184, 3.693, 18.656], [3.944, 7.32, 18.659], [-0.756, 5.806, 19.541], [-3.321, 3.996, 19.542], [1.808, 7.621, 19.542], [-2.466, 8.224, 19.543], [-5.032, 6.415, 19.541], [0.097, 10.04, 19.542], [3.516, 5.204, 19.542], [0.952, 3.392, 19.539], [-1.612, 1.578, 19.542], [-1.611, 7.014, 20.419], [-4.177, 5.205, 20.417], [0.952, 8.83, 20.418], [4.371, 3.994, 20.418], [1.805, 2.184, 20.418], [6.935, 5.809, 20.417], [2.662, 6.412, 20.418], [0.098, 4.599, 20.421], [-2.467, 2.787, 20.418], [-3.749, 7.32, 21.299], [-6.314, 5.508, 21.298], [-1.184, 9.131, 21.298], [2.234, 4.298, 21.301], [-0.331, 2.486, 21.3], [4.798, 6.11, 21.298], [0.526, 6.713, 21.301], [-2.039, 4.901, 21.301], [3.089, 8.529, 21.298], [-1.61, 7.012, 22.176], [-4.178, 5.205, 22.173], [0.953, 8.829, 22.172], [4.372, 3.993, 22.173], [1.804, 2.185, 22.175], [6.934, 5.808, 22.172], [2.662, 6.412, 22.174], [0.097, 4.598, 22.18], [-2.468, 2.786, 22.174], [-2.464, 8.221, 23.046], [-5.035, 6.416, 23.046], [0.097, 10.039, 23.044], [3.517, 5.204, 23.048], [0.95, 3.393, 23.061], [-1.615, 1.577, 23.049], [1.809, 7.621, 23.05], [-0.756, 5.804, 23.061], [-3.323, 3.994, 23.048]]}, "structure_relaxed_in_r2scan": {"lattice_angstrom": [[7.693, 5.44, 0.0], [-7.693, 5.44, 0.0], [-4.709, 1.201, 39.862]], "species": ["Ti", "Ti", "Ti", "Ti", "Ti", "Ti", "Ti", "Ti", "Ti", "B", "B", "B", "B", "B", "B", "B", "B", "B", "B", "B", "B", "B", "B", "B", "B", "B", "B", "Ti", "Ti", "Ti", "Ti", "Ti", "Ti", "Ti", "Ti", "Ti", "Si", "Si", "Si", "Si", "Si", "Si", "Si", "Si", "Si", "Si", "Si", "Si", "Si", "Si", "Si", "Si", "Si", "Si", "Si", "Si", "Si", "Si", "Si", "Si", "Si", "Si", "Si", "Si", "Si", "Si", "Si", "Si", "Si", "Si", "Si", "Si", "Si", "Si", "Si", "Si", "Si", "Si", "Si", "Si", "Si", "Si", "Si", "Si", "Si", "Si", "Si", "Si", "Si", "Si", "Si", "Si", "Si", "Si", "Si", "Si", "Si", "Si", "Si", "Si", "Si", "Si", "Si", "Si", "Si", "Si", "Si", "Si", "Si", "Si", "Si", "Si", "Si", "Si", "Si", "Si", "Si", "Si", "Si", "Si", "Si", "Si", "Si", "Si", "Si", "Si", "Si", "Si", "Si", "Si", "Si", "Si", "Si", "Si", "Si", "Si", "Si", "Si", "Si", "Si", "Si", "Si", "Ti", "Ti", "Ti", "Ti", "Ti", "Ti", "Ti", "Ti", "Ti", "B", "B", "B", "B", "B", "B", "B", "B", "B", "B", "B", "B", "B", "B", "B", "B", "B", "B", "Ti", "Ti", "Ti", "Ti", "Ti", "Ti", "Ti", "Ti", "Ti", "B", "B", "B", "B", "B", "B", "B", "B", "B", "B", "B", "B", "B", "B", "B", "B", "B", "B", "Ti", "Ti", "Ti", "Ti", "Ti", "Ti", "Ti", "Ti", "Ti", "B", "B", "B", "B", "B", "B", "B", "B", "B", "B", "B", "B", "B", "B", "B", "B", "B", "B", "Ti", "Ti", "Ti", "Ti", "Ti", "Ti", "Ti", "Ti", "Ti", "B", "B", "B", "B", "B", "B", "B", "B", "B", "B", "B", "B", "B", "B", "B", "B", "B", "B"], "cartesian_positions_angstrom": [[-0.749, 3.105, -15.963], [-5.017, 3.699, -15.964], [1.814, 4.912, -15.966], [0.112, 7.332, -15.966], [4.389, 6.725, -15.963], [-2.462, 5.518, -15.963], [-6.73, 6.122, -15.958], [-4.174, 7.932, -15.958], [-1.592, 9.75, -15.958], [-2.883, 3.402, -15.076], [-0.322, 5.222, -15.08], [2.249, 7.022, -15.08], [1.378, 2.796, -15.079], [0.548, 9.448, -15.079], [-4.604, 5.811, -15.076], [-1.162, 0.993, -15.076], [-2.029, 7.634, -15.08], [3.956, 4.61, -15.079], [0.524, 4.012, -14.206], [1.403, 8.232, -14.207], [-2.021, 2.205, -14.195], [-3.745, 4.599, -14.195], [-1.176, 6.432, -14.194], [2.226, 1.582, -14.189], [-0.299, 10.662, -14.189], [3.102, 5.812, -14.193], [-2.883, 8.842, -14.186], [0.963, 6.122, -13.371], [-1.607, 4.335, -13.366], [3.534, 7.909, -13.366], [-3.346, 6.707, -13.396], [5.272, 5.535, -13.396], [2.634, 3.698, -13.375], [-0.707, 8.545, -13.375], [0.094, 1.923, -13.353], [-5.861, 4.88, -13.353], [-2.882, 8.841, -12.072], [3.17, 5.737, -11.911], [-1.245, 6.507, -11.91], [-0.254, 10.64, -11.876], [2.18, 1.602, -11.875], [-3.739, 4.568, -11.829], [-2.027, 2.236, -11.828], [1.459, 8.129, -11.755], [0.467, 4.114, -11.757], [3.695, 5.756, -9.586], [-1.769, 6.483, -9.585], [-0.076, 0.117, -9.549], [-5.69, 6.684, -9.548], [-1.976, 1.525, -9.551], [-3.792, 5.275, -9.552], [0.2, 5.193, -9.546], [1.726, 7.046, -9.547], [-1.908, 8.134, -7.834], [3.839, 4.104, -7.834], [1.994, 2.672, -7.683], [-0.067, 9.569, -7.683], [-1.91, 2.767, -7.603], [-3.859, 4.033, -7.604], [1.839, 8.242, -7.584], [0.086, 3.996, -7.584], [1.924, 6.785, -5.751], [-1.928, 6.831, -5.82], [-1.938, 1.35, -5.745], [1.946, 1.337, -5.755], [-3.83, 5.45, -5.745], [-0.02, 0.024, -5.754], [0.001, 5.454, -5.752], [3.852, 5.408, -5.821], [-3.846, 4.08, -3.846], [0.0, 9.519, -3.846], [0.0, 4.08, -3.846], [3.846, 4.08, -3.846], [-1.923, 8.159, -3.846], [1.923, 2.72, -3.846], [1.923, 8.159, -3.846], [-1.923, 2.72, -3.846], [-1.923, 6.8, -1.923], [1.923, 1.36, -1.923], [1.923, 6.8, -1.923], [-1.923, 1.36, -1.923], [-7.693, 5.44, -1.923], [3.846, 5.44, -1.923], [-3.846, 5.44, -1.923], [0.0, 5.44, -1.923], [0.0, 9.519, 0.0], [3.846, 4.08, 0.0], [-3.846, 4.08, 0.0], [0.0, 4.08, 0.0], [1.923, 2.72, 0.0], [-1.923, 2.72, 0.0], [-1.923, 8.159, 0.0], [1.923, 8.159, 0.0], [1.923, 1.36, 1.923], [-1.923, 1.36, 1.923], [-1.923, 6.8, 1.923], [1.923, 6.8, 1.923], [3.846, 5.44, 1.923], [0.0, 5.44, 1.923], [-7.693, 5.44, 1.923], [-3.846, 5.44, 1.923], [3.846, 4.08, 3.846], [0.0, 4.08, 3.846], [0.0, 9.519, 3.846], [-3.846, 4.08, 3.846], [-1.923, 2.72, 3.846], [1.923, 8.159, 3.846], [1.923, 2.72, 3.846], [-1.923, 8.159, 3.846], [-1.904, 1.339, 5.759], [1.91, 6.791, 5.749], [1.915, 1.39, 5.822], [-1.923, 6.784, 5.754], [0.008, 5.409, 5.823], [-3.848, 5.453, 5.754], [3.825, 5.46, 5.758], [0.012, 0.008, 5.749], [-3.763, 3.996, 7.589], [-2.011, 8.241, 7.589], [-0.015, 9.472, 7.611], [1.934, 8.204, 7.612], [3.776, 4.128, 7.691], [-1.856, 2.669, 7.692], [-0.013, 4.105, 7.839], [1.933, 2.693, 7.838], [-2.126, 7.044, 9.553], [-3.651, 5.19, 9.555], [0.052, 10.713, 9.561], [1.864, 6.962, 9.562], [5.844, 6.68, 9.56], [3.764, 5.555, 9.559], [-5.619, 6.484, 9.595], [-0.159, 5.752, 9.596], [-2.393, 8.12, 11.768], [-3.386, 4.109, 11.767], [0.101, 10.001, 11.839], [1.812, 7.67, 11.84], [-1.673, 1.596, 11.889], [3.587, 5.194, 11.888], [-5.099, 6.502, 11.924], [-0.685, 5.732, 11.921], [0.957, 3.392, 12.086], [3.934, 7.357, 13.366], [5.672, 4.872, 13.366], [1.418, 5.529, 13.407], [-1.22, 3.691, 13.388], [3.133, 3.099, 13.389], [-5.46, 4.328, 13.38], [-0.319, 7.902, 13.38], [0.493, 1.26, 13.411], [-2.892, 6.114, 13.385], [0.956, 3.394, 14.2], [-0.752, 5.805, 14.207], [3.54, 5.215, 14.203], [-1.628, 1.574, 14.204], [-5.029, 6.424, 14.209], [1.818, 7.637, 14.21], [0.094, 10.031, 14.211], [-3.33, 4.004, 14.222], [-2.451, 8.225, 14.222], [0.102, 4.603, 15.093], [1.81, 2.187, 15.094], [2.677, 6.425, 15.09], [-2.475, 2.788, 15.094], [6.928, 5.803, 15.091], [4.388, 4.001, 15.094], [-1.605, 7.014, 15.095], [-4.176, 5.214, 15.095], [0.956, 8.834, 15.091], [2.247, 4.304, 15.973], [-0.335, 2.486, 15.973], [4.802, 6.114, 15.973], [0.535, 6.718, 15.978], [-2.039, 4.904, 15.981], [-6.316, 5.511, 15.978], [-3.741, 7.324, 15.981], [3.09, 8.537, 15.979], [-1.178, 9.131, 15.978], [0.103, 4.601, 16.858], [-2.466, 2.788, 16.863], [2.669, 6.419, 16.861], [-1.607, 7.018, 16.864], [-4.173, 5.209, 16.864], [0.956, 8.834, 16.864], [4.378, 4.001, 16.863], [1.809, 2.187, 16.859], [6.935, 5.809, 16.862], [-0.753, 5.81, 17.743], [-3.319, 3.999, 17.744], [1.812, 7.626, 17.744], [-2.462, 8.229, 17.744], [-5.028, 6.418, 17.743], [0.1, 10.042, 17.744], [3.523, 5.209, 17.743], [0.956, 3.395, 17.742], [-1.612, 1.58, 17.743], [-2.89, 6.114, 18.622], [-5.455, 4.302, 18.623], [-0.326, 7.926, 18.623], [3.092, 3.094, 18.62], [0.527, 1.279, 18.621], [5.657, 4.905, 18.623], [1.384, 5.509, 18.621], [-1.18, 3.694, 18.621], [3.947, 7.323, 18.623], [-0.752, 5.81, 19.497], [-3.318, 3.999, 19.497], [1.811, 7.625, 19.497], [-2.463, 8.229, 19.497], [-5.028, 6.417, 19.497], [0.101, 10.042, 19.497], [3.52, 5.207, 19.497], [0.955, 3.394, 19.496], [-1.609, 1.581, 19.497], [-1.608, 7.02, 20.382], [-4.173, 5.208, 20.381], [0.956, 8.834, 20.381], [4.375, 3.998, 20.381], [1.809, 2.186, 20.381], [6.939, 5.812, 20.381], [2.666, 6.416, 20.381], [0.102, 4.602, 20.382], [-2.463, 2.79, 20.381], [-3.746, 7.323, 21.256], [-6.31, 5.511, 21.256], [-1.181, 9.135, 21.256], [2.237, 4.303, 21.257], [-0.327, 2.488, 21.257], [4.802, 6.113, 21.255], [0.53, 6.718, 21.258], [-2.035, 4.903, 21.258], [3.092, 8.532, 21.255], [-1.608, 7.019, 22.135], [-4.174, 5.208, 22.134], [0.957, 8.834, 22.134], [4.376, 3.998, 22.134], [1.81, 2.187, 22.135], [6.938, 5.811, 22.134], [2.669, 6.417, 22.135], [0.101, 4.602, 22.136], [-2.466, 2.788, 22.135], [-2.462, 8.227, 23.014], [-5.029, 6.418, 23.014], [0.101, 10.042, 23.014], [3.524, 5.209, 23.015], [0.954, 3.396, 23.019], [-1.612, 1.578, 23.016], [1.815, 7.628, 23.016], [-0.752, 5.81, 23.019], [-3.321, 3.996, 23.015]]}}], "notes_on_the_results": {"notes": ["the search could add or remove atoms at the chemical potentials given, as if from a reservoir, and the interface energy includes what that gained; had the two crystals been their only source, with pure elements left over, the same cells would give 3.44 J/m², or less if those elements reacted in turn"]}, "run_times": ["structure search with the learned potential PET-MAD, 7 runs (174 to 250 atoms): 721 to 1,766 s each on 16 vCPUs (AMD EPYC).", "r²SCAN relaxation in our DFT code, 2 runs (234 to 250 atoms): 278 to 347 s each on 16 vCPUs (AMD EPYC).", "r²SCAN single point in our DFT code (234 atoms): 922 s on 16 vCPUs (AMD EPYC).", "r²SCAN single point in our DFT code (250 atoms): 229 s on 60 vCPUs (Intel Xeon)."]}